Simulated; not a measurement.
{"formula": "Mn2CoAl3", "space_group": "P4/mmm", "property": "plasma frequency and Fermi velocity", "method": {"name": "r²SCAN", "program": "The DFT code and BoltzTraP2 26.3.1", "known_error": "In our tests on 28 metals, its plasma frequencies missed the measured ones by 13% in the median and were mostly too high, most of all in the magnets Fe and FeSn, at 1.7 and 2.6 times the measured."}, "notes": ["BoltzTraP2 interpolated the bands from 364 irreducible k-points. The sums over the Fermi surface are at 300 K, without spin–orbit coupling. The plasma frequency is Drude's, unscreened. All electrons are taken to have one mean free path λ, which isn't calculated. Correlations that make electrons heavier are left out.", "These are the figures of the magnetic order that is given, and can change much with that order.", "The remaining notes are on the crystal's structure and ground state.", "r²SCAN puts the magnetic metals Cr, Fe and Co too low in energy beside many of their compounds, so one that has been made can seem unstable, most of all where that element is among its competing phases.", "r²SCAN can give a metal moments that are too large, or that the real one lacks, and can choose the wrong order.", "r²SCAN's large moments on Mn made several metals' volumes over 5% too large in our tests."], "structure": {"cell": {"a": 2.798, "c": 9.961}, "sites": [["Mn", "2g", 0, 0, 0.3206], ["Co", "1a", 0, 0, 0], ["Al", "1d", 0.5, 0.5, 0.5], ["Al", "2h", 0.5, 0.5, 0.1431]], "relaxed_in": "r²SCAN", "starting_structure": "a calculated one from the Alexandria database"}, "values": {"plasma_frequency_eV": 3.08, "rms_fermi_velocity_1e5_m_per_s": 3.56, "resistivity_times_mean_free_path_1e-16_ohm_m2": 21.0, "lowest_plasma_frequency_eV": 3.0, "highest_plasma_frequency_eV": 3.23, "resistivity_times_mean_free_path_along_best_axis_1e-16_ohm_m2": 17.8, "resistivity_times_mean_free_path_along_worst_axis_1e-16_ohm_m2": 23.2}, "ground_state": {"method": "r²SCAN", "program": "dft", "energy_above_hull_meV_per_atom": 14, "magnetic_order": "antiferromagnetic"}, "notes_on_the_results": {"notes": ["The plasma frequency is 3.00 eV in the ab plane and 3.23 along c, with a root mean square of 3.08. On their own k-mesh, these sums have 0.37 states per eV and atom at the Fermi level.", "The resistivity times λ is 23.2 × 10⁻¹⁶ Ω m² in the ab plane and 17.8 along c, with a harmonic mean of 21.0."]}, "run_times": {"this_property": ["r²SCAN single point with band energies, 5 runs (12 atoms, 648 k-points, spin-polarised): from 8 s (bands at 77 k-points) to 29 s (bands at 364 k-points) on 16 vCPUs (AMD EPYC), summing to 97 s.", "BoltzTraP2, band interpolation and Boltzmann transport, 3 runs (12 atoms): from 4 s (16 bands, 77 irreducible k-points) to 9 s (16 bands, 364 irreducible k-points) on 4 vCPUs (AMD EPYC), summing to 18 s.", "Together these used 27 vCPU-minutes."]}}